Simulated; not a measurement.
{"formula": "RbK2ZrF7", "space_group": "Cm", "property": "electric field gradients and quadrupole couplings", "method": {"name": "r²SCAN", "program": "dft", "known_error": "In our tests on 74 crystals, 83 quadrupole couplings of various elements lay typically 10% from the measured ones, and within 25% four times in five, though small ones can be far off."}, "notes": ["The gradients are for atoms at rest. Vzz is the tensor's principal value of largest size. A coupling is the size of eQVzz/h, for the isotope's tabulated quadrupole moment Q (Stone, IAEA, INDC(NDS)-0833, 2021). A site's number counts its element's sites in the structure's order.", "The remaining notes are on the crystal's structure and ground state.", "The gap of a halide in r²SCAN is typically 25 to 35% too narrow, by our tests."], "caution": "Some of these results are doubtful; see the notes after them.", "values": {"sites": {"Rb": {"Vzz_1e21_V_per_m2": 7.71, "asymmetry": 0.32, "isotope": "87Rb", "quadrupole_coupling_size_MHz": 24.9, "highest_NQR_line_MHz": 12.6}, "K": {"Vzz_1e21_V_per_m2": 2.37, "asymmetry": 0.53, "Vzz_axis": "towards a neighbouring F", "isotope": "39K", "quadrupole_coupling_size_MHz": 3.46, "highest_NQR_line_MHz": 1.81}, "Zr": {"Vzz_1e21_V_per_m2": -1.37, "asymmetry": 0.82, "isotope": "91Zr", "quadrupole_coupling_size_MHz": 5.84, "highest_NQR_line_MHz": 1.59}, "F1": {"Vzz_1e21_V_per_m2": 5.46, "asymmetry": 0.19}, "F2": {"Vzz_1e21_V_per_m2": 4.5, "asymmetry": 0.73}, "F3": {"Vzz_1e21_V_per_m2": 4.26, "asymmetry": 0.49}, "F4": {"Vzz_1e21_V_per_m2": 4.34, "asymmetry": 0.55}, "F5": {"Vzz_1e21_V_per_m2": 4.41, "asymmetry": 0.81}}}, "structure": {"cell": {"a": 8.653, "b": 8.354, "c": 6.807, "beta": 125.13}, "sites": [["Rb", "2a", 0, 0, 0], ["K", "4b", 0.0047, 0.2642, 0.4988], ["Zr", "2a", 0.4521, 0, 0.9573], ["F", "2a", 0.1555, 0, 0.7406], ["F", "2a", 0.377, 0, 0.1969], ["F", "2a", 0.6241, 0, 0.8362], ["F", "4b", 0.1395, 0.3333, 0.2085], ["F", "4b", 0.3701, 0.2089, 0.7563]], "relaxed_in": "r²SCAN", "starting_structure": "a calculated one from the Open Quantum Materials Database"}, "ground_state": {"method": "r²SCAN", "program": "dft", "energy_above_hull_meV_per_atom": 5, "magnetic_order": "none"}, "notes_on_the_results": {"notes": ["Where the asymmetry is near 1, Vzz's sign and axis say little.", "The remaining notes are on the crystal's structure and ground state.", "The crystal's relaxation moved far from the starting structure."]}, "run_times": {"this_property": ["r²SCAN single point with electric field gradients (11 atoms, 180 k-points): 28 s on 4 vCPUs (Intel Xeon)."]}}